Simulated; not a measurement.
{"formula": "Mn3Ge", "space_group": "Pm-3n", "property": "altermagnetism and spin splitting", "method": {"name": "r²SCAN", "program": "dft", "known_error": "Its classing of a given order agreed with a second analysis for all 137 antiferromagnets in our tests, so it is as sure as the calculated order and structure."}, "notes": ["In the calculated order, spins are opposed in half of the Mn–Mn pairs at 2.41 Å and in half at 2.95 Å. The real crystal's pattern can be another.", "The remaining notes are on the crystal's structure and ground state.", "A non-collinear magnetic order, of which none was calculated, may be lower.", "r²SCAN can give a metal moments that are too large, or that the real one lacks, and can choose the wrong order.", "r²SCAN's large moments on Mn made several metals' volumes over 5% too large in our tests."], "caution": "The crystal's structure or ground state is in some doubt; see the notes after the results.", "structure": {"cell": {"a": 4.821}, "sites": [["Mn", "6c", 0.25, 0, 0.5], ["Ge", "2a", 0, 0, 0]], "relaxed_in": "r²SCAN", "starting_structure": "a calculated one from the Alexandria database"}, "values": {"is_altermagnet": false, "largest_spin_moment_within_a_sphere_μB": 3.28}, "measured": ["Measured on Mn3Ge (P63/mmc): ordered moment 2.2 μB (for Mn, give or take 0.1, at 10 K, by polarised neutron diffraction, on a single crystal).", "Measured on Mn3Ge (P63/mmc): ordered moment 2.5 μB (for Mn, roughly, at 100 K, by neutron diffraction, on a powder)."], "ground_state": {"method": "r²SCAN", "program": "dft", "energy_above_hull_meV_per_atom": 74, "magnetic_order": "antiferromagnetic", "kind_of_order_is_decided_in_this_method": false}, "notes_on_the_results": {"notes": ["It isn't an altermagnet, since a translation takes one spin's atoms to the other's, which makes the two spins' bands the same at every k-point. None of the orders that were searched is one.", "The remaining notes are on the crystal's structure and ground state.", "Another structure of this formula, one from our own calculations in space group I4/mmm, lies 68 meV per atom below the crystal.", "Another structure of this formula, one from the Materials Project in space group Pm-3m, lies 53 meV per atom below the crystal.", "The magnetic order is undecided, since the lowest states are too close to rank with confidence.", "In its magnetic order, a distortion strains the crystal by up to 1.8% and shifts atoms by up to 0.05 Å, which is averaged out in the structure that is given."]}}